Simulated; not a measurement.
{"formula": "Y2RuZn", "space_group": "P4/mmm", "property": "Bader charges", "method": {"name": "r²SCAN, with Bader's analysis of the density", "program": "our DFT code", "known_error": "In our tests on over 100 crystals, our DFT code's and VASP's mean charges of an element differed by 0.01 e in the median, and by about 0.3 e at most, in perchlorates, where our DFT code's match a calculation with all the electrons."}, "notes": ["A Bader charge is not an oxidation state: in a salt it's usually smaller, and in an alloy it also counts how the atoms share the space.", "Our own script averages the atoms' charges, and gives any maximum of the density on a bond between two like atoms of a non-metal or metalloid to those atoms.", "Electrons between the atoms, as in an electride, count as an atom's unless the density has a maximum there."], "caution": "The crystal's structure or ground state is in some doubt; see the notes after the results.", "structure": {"cell": {"a": 3.468, "c": 7.038}, "sites": [["Y", "2g", 0, 0, 0.233], ["Ru", "1c", 0.5, 0.5, 0], ["Zn", "1d", 0.5, 0.5, 0.5]], "relaxed_in": "r²SCAN", "starting_structure": "a calculated one from the Open Quantum Materials Database"}, "values": {"mean_charges_e": {"Y": 1.51, "Ru": -1.86, "Zn": -1.16}, "mean_basin_volumes_Å3": {"Y": 15.9, "Ru": 27.4, "Zn": 25.6}}, "ground_state": {"method": "r²SCAN", "program": "our DFT code", "energy_above_hull_meV_per_atom": 0, "magnetic_order": "none"}, "notes_on_the_results": {"notes": ["The remaining notes are on the crystal's structure and ground state.", "Learned potentials relaxed some other structures of this formula and put them higher, and DFT didn't calculate them, so one may still be lower."]}, "run_times": {"this_property": ["Our DFT code, r²SCAN single point with Bader charges (4 atoms, 2,560 k-points): 18 s on 4 vCPUs (AMD EPYC)."]}}